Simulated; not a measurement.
{"material": "amorphous SiO₂/largely crystalline HfO₂ with an oxide layer of 50% Al and 50% Ca", "family": "dipole layers between amorphous silica and largely crystalline hafnia", "design": {"dopant": "Ca", "codopant": "Al", "share": 50}, "added_cations_1e14_per_cm2": {"Al": 3.63, "Ca": 3.63}, "method": "Learned potentials made this structure. NEP89 quenched the two films, and PET-MAD relaxed them, and then, with every mass set to 25 u, melted the middle of the stack at 5000 K, held it at 3200 K for 4.5 ps, cooled it to 1400 K in 9 ps and then to 100 K, and relaxed it. r²SCAN at 500 eV (PAW, Γ point, dipole correction) then relaxed it for up to 12 steps, towards 0.12 eV/Å. Atoms tagged 0 stayed where the potentials put them, and those tagged 2 moved as one body. The undoped stacks' and crystalline oxides' values were calculated beforehand in the DFT code, with the same PAW files. A threshold shift is the vacuum step of a blank, which is the same stack with a layer of HfO₂, less this stack's.", "check_against_measurements": "This method missed its check: for six elements, differences between mean shifts were 0.32 V off, where 0.25 was allowed and predicting no change gives 0.44. That supports a large change's direction, and not its size. The other quantities are unchecked. Measured with Al alone, in other stacks: +40 mV for each 10¹⁴/cm² (Suarez-Segovia et al., IEEE Electron Device Letters), and +0.12 V for 0.56 nm of its oxide (Zheng et al., IEEE Transactions on Electron Devices, 2022). No measured shift was compared for Ca.", "limits": "There is no silicon channel, gate metal or fixed charge, and the layer was put at the interface by hand. The potentials have no explicit long-range electrostatics. PET-MAD's energies favour large dipoles more than r²SCAN's do, so it probably exaggerates differences between layers. The slab's free faces can set its gap. The melt's height is fixed by an assumed volume for each oxide, which the added thickness mostly repeats.", "note": "This is one small glass. Its step scatters from glass to glass by 0.6 to 1.2 V, depending on the layer, so only the mean of many is a prediction. A state's shares are as the DFT code divides it among the atoms, and another division would give other shares.", "zero_of_the_shifts": "The blank only adds HfO₂ to HfO₂, which should shift nothing, yet its vacuum step lies 0.26 ± 0.05 V from that of the stack with no layer, for an unknown cause. So the zero of these shifts is unsure by about that much, and those from the blank were mostly more negative than the measured ones.", "threshold_shift_of_all_cells_V": {"mean": -0.407, "standard_error": 0.08, "cells": 128, "mean_from_the_stack_with_no_layer": -0.143}, "r2SCAN": {"vacuum_step_hafnia_less_silica_eV": -1.826, "slab_gap_eV": 3.464, "highest_filled_state_shares": {"O": 0.94, "Si": 0.04, "Hf": 0.0, "Al": 0.0, "Ca": 0.02}, "lowest_empty_state_shares": {"O": 0.4, "Si": 0.0, "Hf": 0.6, "Al": 0.0, "Ca": 0.0}, "threshold_shift_V": 0.234, "largest_force_left_eV_per_angstrom": 0.121, "dopants": {"Al": {"effective_coordination_number": 3.93, "oxygen_bond_angstrom": 1.769, "share_of_its_oxygens_on_Si": 0.38, "share_of_its_oxygens_on_Hf": 0.62}, "Ca": {"effective_coordination_number": 4.83, "oxygen_bond_angstrom": 2.315, "share_of_its_oxygens_on_Si": 0.42, "share_of_its_oxygens_on_Hf": 0.68}}, "Si_O_Si_bridges": 42, "oxygens_on_one_Si": 12, "O_O_bonds": 0}, "structure_from_the_learned_potentials": {"cell_angstrom": [10.5, 10.5, 28.0], "elements": "O O O Si O Si O Si O O O Si Si O Si O Si O O Si O O O Si Si O O O Si Si O Si O Si O Si O Si O Si O O Si O Si O O O O Si O O O O O O O O O O Si O Si O Si O O O O O Si O O O O O Hf O Hf Hf Hf Hf O O O O Hf O O Hf O O Hf O O Hf O O Hf O O O Hf O O O O Hf O Hf Hf O O O Hf O Hf O Hf O Hf O O Hf O O O O O O O O O O Hf Hf O Hf O Hf O O Hf O O O O Al Al O Ca O O O O O Al Al O Ca Ca Ca", "tags": "000101100101110000010110110111000110101010011011010010101100001101010001111121112211212122222212221121112121221222111212111222212112112122122112111111111111111111", "positions_angstrom": [[5.747, 2.725, 7.39], [1.735, 3.892, 5.422], [0.318, 4.396, 7.568], [6.241, 3.097, 8.891], [6.294, 5.914, 7.25], [4.189, 3.091, 10.952], [1.392, 4.027, 10.015], [0.259, 4.372, 5.941], [9.318, 0.576, 5.16], [7.43, 4.566, 11.58], [5.131, 6.697, 5.155], [9.697, 9.704, 10.577], [0.506, 4.989, 9.08], [1.077, 2.931, 12.388], [8.843, 1.992, 5.82], [10.344, 5.91, 5.538], [7.461, 5.685, 8.352], [9.013, 8.357, 5.8], [1.593, 8.544, 7.524], [6.556, 9.166, 10.909], [6.5, 4.325, 5.2], [5.563, 8.784, 9.675], [10.346, 9.962, 12.051], [5.953, 2.95, 5.801], [1.461, 8.011, 9.04], [6.482, 8.207, 12.25], [3.918, 0.04, 8.387], [9.601, 5.124, 9.894], [8.362, 5.624, 10.783], [4.203, 8.938, 8.78], [9.634, 3.344, 5.33], [9.035, 6.769, 6.002], [1.346, 0.962, 8.192], [1.708, 4.196, 11.674], [5.421, 2.615, 11.963], [6.416, 5.857, 5.621], [0.215, 8.67, 9.845], [2.049, 9.017, 6.041], [6.838, 1.888, 9.806], [10.226, 0.905, 8.223], [7.372, 6.45, 9.77], [4.352, 7.884, 7.493], [3.193, 3.701, 6.15], [1.233, 6.431, 8.975], [7.048, 8.532, 13.761], [0.735, 9.336, 5.184], [2.908, 8.446, 9.676], [5.832, 8.621, 14.873], [9.304, 1.963, 7.389], [6.538, 1.604, 11.387], [8.743, 6.346, 7.575], [9.842, 10.011, 7.496], [1.128, 5.605, 12.197], [4.4, 3.028, 5.237], [8.144, 9.27, 10.488], [3.531, 5.275, 6.631], [4.999, 3.766, 9.667], [3.337, 1.827, 10.548], [7.236, 1.981, 5.485], [2.794, 10.474, 6.149], [9.833, 9.723, 5.896], [7.792, 6.409, 5.047], [7.625, 1.843, 13.963], [7.848, 1.686, 12.366], [3.943, 6.858, 6.257], [9.888, 0.686, 9.812], [7.516, 4.09, 8.67], [8.864, 6.508, 12.044], [2.828, 7.73, 5.444], [3.059, 2.506, 7.272], [2.815, 0.906, 7.502], [6.034, 0.077, 11.47], [4.247, 1.77, 16.795], [7.697, 5.376, 16.585], [0.848, 7.492, 16.773], [0.028, 1.607, 17.175], [0.469, 5.718, 22.523], [5.669, 5.424, 14.602], [0.45, 4.232, 18.548], [0.534, 0.883, 18.915], [2.22, 8.383, 21.418], [7.468, 5.719, 22.523], [8.269, 9.57, 13.802], [5.657, 8.631, 19.289], [7.47, 6.972, 20.939], [5.926, 5.595, 19.117], [9.218, 8.382, 21.421], [5.729, 2.839, 19.35], [7.467, 4.248, 21.135], [5.716, 3.132, 21.425], [0.468, 9.498, 21.136], [9.217, 4.571, 22.95], [7.47, 0.467, 22.529], [7.466, 1.721, 20.947], [3.356, 4.25, 11.734], [0.468, 0.466, 22.529], [5.723, 9.82, 22.951], [2.218, 4.569, 22.953], [3.981, 5.916, 18.753], [1.883, 2.885, 19.214], [7.471, 9.5, 21.132], [0.045, 4.351, 16.655], [7.685, 6.34, 18.839], [9.299, 3.135, 19.303], [5.713, 1.764, 22.902], [2.742, 0.512, 18.957], [2.217, 7.012, 22.891], [0.551, 7.448, 18.74], [5.718, 7.014, 22.893], [3.967, 5.719, 22.521], [7.392, 5.283, 13.426], [3.965, 4.246, 21.133], [9.216, 9.818, 22.953], [9.22, 1.762, 22.902], [8.851, 3.768, 15.879], [9.072, 8.158, 19.316], [7.675, 9.506, 18.423], [2.216, 1.759, 22.904], [6.038, 6.83, 15.955], [5.716, 4.573, 22.947], [3.876, 2.349, 18.578], [7.626, 7.121, 14.384], [6.258, 0.432, 18.248], [2.216, 3.129, 21.428], [0.468, 6.971, 20.938], [3.969, 6.972, 20.938], [2.221, 9.817, 22.948], [1.798, 5.725, 18.848], [9.221, 7.012, 22.895], [8.376, 10.016, 16.661], [2.453, 8.158, 19.313], [0.468, 1.719, 20.946], [3.146, 9.422, 16.711], [8.942, 0.465, 19.144], [9.216, 3.131, 21.427], [3.811, 9.379, 18.596], [3.965, 1.72, 20.946], [5.721, 8.383, 21.419], [7.391, 3.473, 14.286], [3.97, 0.466, 22.529], [3.973, 9.499, 21.135], [0.623, 9.578, 18.069], [7.499, 2.013, 18.79], [0.468, 4.246, 21.136], [9.025, 1.734, 14.846], [3.901, 4.218, 17.818], [7.532, 2.744, 16.971], [1.398, 9.16, 16.478], [10.297, 6.184, 13.064], [9.651, 5.825, 18.705], [1.393, 1.248, 11.166], [0.328, 9.972, 15.209], [4.466, 7.009, 17.187], [9.336, 5.123, 14.232], [10.475, 7.661, 13.933], [6.278, 1.268, 14.566], [9.637, 0.554, 16.052], [10.032, 9.307, 13.673], [7.354, 7.683, 17.385], [9.416, 6.93, 15.847], [5.338, 0.026, 15.992], [5.429, 3.322, 15.698]]}, "structure_after_r2SCAN": {"cell_angstrom": [10.5, 10.5, 28.0], "elements": "O O O Si O Si O Si O O O Si Si O Si O Si O O Si O O O Si Si O O O Si Si O Si O Si O Si O Si O Si O O Si O Si O O O O Si O O O O O O O O O O Si O Si O Si O O O O O Si O O O O O Hf O Hf Hf Hf Hf O O O O Hf O O Hf O O Hf O O Hf O O Hf O O O Hf O O O O Hf O Hf Hf O O O Hf O Hf O Hf O Hf O O Hf O O O O O O O O O O Hf Hf O Hf O Hf O O Hf O O O O Al Al O Ca O O O O O Al Al O Ca Ca Ca", "tags": "000101100101110000010110110111000110101010011011010010101100001101010001111121112211212122222212221121112121221222111212111222212112112122122112111111111111111111", "positions_angstrom": [[5.747, 2.725, 7.39], [1.735, 3.892, 5.422], [0.318, 4.396, 7.568], [6.242, 3.102, 8.88], [6.294, 5.914, 7.25], [4.197, 3.133, 10.942], [1.345, 4.005, 10.036], [0.259, 4.372, 5.941], [9.318, 0.576, 5.16], [7.458, 4.674, 11.602], [5.131, 6.697, 5.155], [9.725, 9.73, 10.559], [0.5, 4.996, 9.077], [1.155, 3.088, 12.483], [8.843, 1.992, 5.82], [10.344, 5.91, 5.538], [7.461, 5.685, 8.352], [9.013, 8.357, 5.8], [1.593, 8.544, 7.524], [6.579, 9.216, 10.909], [6.5, 4.325, 5.2], [5.574, 8.833, 9.685], [10.43, 10.041, 11.991], [5.953, 2.95, 5.801], [1.473, 8.008, 9.04], [6.532, 8.269, 12.256], [3.918, 0.04, 8.387], [9.591, 5.158, 9.875], [8.378, 5.712, 10.772], [4.21, 8.941, 8.78], [9.634, 3.344, 5.33], [9.035, 6.769, 6.002], [1.346, 0.962, 8.192], [1.752, 4.308, 11.669], [5.429, 2.652, 11.951], [6.416, 5.857, 5.621], [0.212, 8.674, 9.82], [2.049, 9.017, 6.041], [6.825, 1.888, 9.792], [10.226, 0.905, 8.223], [7.364, 6.486, 9.748], [4.352, 7.884, 7.493], [3.193, 3.701, 6.15], [1.255, 6.423, 8.979], [7.152, 8.67, 13.737], [0.735, 9.336, 5.184], [2.92, 8.436, 9.674], [5.944, 8.808, 14.852], [9.304, 1.963, 7.389], [6.559, 1.648, 11.382], [8.743, 6.346, 7.575], [9.842, 10.011, 7.496], [1.185, 5.752, 12.087], [4.4, 3.028, 5.237], [8.163, 9.324, 10.478], [3.531, 5.275, 6.631], [5.0, 3.775, 9.644], [3.308, 1.876, 10.598], [7.236, 1.981, 5.485], [2.794, 10.474, 6.149], [9.833, 9.723, 5.896], [7.792, 6.409, 5.047], [7.742, 1.939, 13.912], [7.903, 1.773, 12.304], [3.943, 6.858, 6.257], [9.875, 0.718, 9.799], [7.516, 4.09, 8.67], [8.916, 6.645, 11.977], [2.828, 7.73, 5.444], [3.059, 2.506, 7.272], [2.815, 0.906, 7.502], [6.054, 0.119, 11.515], [4.451, 1.834, 16.707], [7.802, 5.439, 16.348], [0.987, 7.621, 16.678], [0.28, 1.793, 17.039], [0.692, 5.892, 22.418], [5.741, 5.576, 14.593], [0.643, 4.377, 18.406], [0.745, 1.048, 18.8], [2.443, 8.557, 21.313], [7.691, 5.893, 22.418], [8.379, 9.691, 13.692], [5.869, 8.756, 19.191], [7.692, 7.145, 20.834], [6.134, 5.754, 18.999], [9.441, 8.556, 21.316], [5.941, 2.996, 19.244], [7.689, 4.421, 21.03], [5.938, 3.305, 21.32], [0.69, 9.672, 21.03], [9.44, 4.745, 22.845], [7.692, 0.641, 22.424], [7.689, 1.894, 20.842], [3.392, 4.354, 11.653], [0.691, 0.64, 22.424], [5.946, 9.994, 22.845], [2.441, 4.743, 22.848], [4.171, 6.065, 18.693], [2.094, 3.018, 19.084], [7.694, 9.674, 21.027], [0.212, 4.57, 16.519], [7.891, 6.529, 18.822], [9.557, 3.266, 19.209], [5.936, 1.937, 22.796], [3.012, 0.606, 18.811], [2.439, 7.185, 22.786], [0.765, 7.603, 18.647], [5.941, 7.188, 22.788], [4.19, 5.893, 22.416], [7.45, 5.41, 13.437], [4.188, 4.42, 21.028], [9.439, 9.992, 22.848], [9.442, 1.935, 22.796], [9.061, 3.876, 15.73], [9.286, 8.326, 19.217], [7.934, 9.664, 18.214], [2.438, 1.933, 22.799], [6.185, 6.985, 15.921], [5.938, 4.747, 22.842], [4.087, 2.45, 18.486], [7.734, 7.269, 14.368], [6.553, 0.583, 18.21], [2.439, 3.302, 21.323], [0.691, 7.144, 20.833], [4.191, 7.145, 20.832], [2.443, 9.991, 22.843], [1.988, 5.864, 18.744], [9.443, 7.186, 22.79], [8.734, 10.106, 16.517], [2.69, 8.318, 19.182], [0.691, 1.893, 20.841], [3.243, 9.547, 16.491], [9.195, 0.612, 19.017], [9.439, 3.305, 21.322], [4.07, 9.471, 18.362], [4.188, 1.894, 20.841], [5.944, 8.557, 21.314], [7.498, 3.566, 14.224], [4.193, 0.64, 22.423], [4.196, 9.673, 21.029], [0.838, 9.734, 17.966], [7.713, 2.136, 18.715], [0.691, 4.42, 21.031], [9.194, 1.865, 14.718], [4.138, 4.358, 17.739], [7.812, 2.876, 16.905], [1.507, 9.276, 16.356], [10.36, 6.322, 12.974], [9.835, 5.965, 18.605], [1.283, 1.466, 11.118], [0.542, 10.14, 15.052], [4.615, 7.262, 17.187], [9.449, 5.238, 14.114], [10.568, 7.769, 13.882], [6.441, 1.33, 14.557], [9.89, 0.741, 15.919], [10.133, 9.409, 13.617], [7.597, 7.768, 17.284], [9.573, 6.956, 15.811], [4.702, 0.239, 15.16], [5.739, 3.493, 15.859]]}, "run_times": ["melt and quench of 2 cells with the learned potential PET-MAD, 64 runs (162 atoms): 1,917 to 4,628 s each on 4 vCPUs (AMD EPYC, Intel Xeon).", "r²SCAN relaxation, 128 runs (162 atoms): 103 to 1,247 s each on 16 vCPUs (AMD EPYC, Intel Xeon).", "HSE06 single point, 4 runs (162 atoms): 404 to 486 s each on 16 vCPUs (AMD EPYC)."]}